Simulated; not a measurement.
{"formula": "BiBO3", "space_group": "P2_1/c", "property": "point defect", "of": {"defect": "interstitial H"}, "method": {"name": "HSE06 supercell at one k-point, with the atoms held where r²SCAN left them after a search in PBEsol, and corrected for its size", "program": "VASP 6.6.1, with our DFT code for the band gap and the permittivities, and pydefect 0.10.1 for the correction", "known_error": "Hydrogen's levels were 0.09 eV from measured ones on average in eight semiconductors, though in wide gaps it came out deep where a shallow state is also seen."}, "notes": ["Charges from +1 to −1 were calculated, in a supercell of 80 atoms whose images lie 10.1 Å apart. There, at one mean-value k-point, away from Γ, VASP relaxed twelve defect structures with PBEsol, and then, with r²SCAN, the best at each charge that the defect held. A relaxation stops, often at its first step in the second functional, once it is predicted to gain under 4 meV more in the first or 8 meV in the second, and that gain is counted. One that runs out of steps may have up to 50 meV left. The size correction (after Kumagai and Oba) uses a static permittivity of 12 to 24 by axis.", "Only its likeliest places were calculated, so a lower one may have been missed. Only the nearest neighbours are listed, so longer bonds may be left out.", "In such a compound of Bi, HSE06's gap may be too wide as well as too narrow, and the levels' depths err with it.", "The remaining notes are on the crystal's structure and ground state.", "With spin–orbit coupling a gap in r²SCAN is usually too narrow, so it needn't be nearer the real one than the gap without."], "structure": {"cell": {"a": 6.616, "b": 5.052, "c": 8.321, "beta": 109.25}, "sites": [["Bi", "4e", 0.2414, 0.2395, 0.1237], ["B", "4e", 0.2895, 0.7472, 0.8878], ["O", "4e", 0.1651, 0.6229, 0.4663], ["O", "4e", 0.2614, 0.0223, 0.363], ["O", "4e", 0.4296, 0.615, 0.3281]], "relaxed_in": "r²SCAN", "starting_structure": "a measured one from the Crystallography Open Database"}, "values": {"host_band_gap_eV": 4.43, "stable_charges": [1, -1], "transition_levels": [{"charges": "+1/-1", "above_valence_band_eV": 2.87, "below_conduction_band_eV": 1.56}]}, "ground_state": {"method": "r²SCAN", "program": "our DFT code", "energy_above_hull_meV_per_atom": 0, "magnetic_order": "none"}, "notes_on_the_results": {"notes": ["VASP then ran HSE06 on three of the defect's structures and on the perfect cell, with the atoms held. Those are the states that were stable in r²SCAN or might become so, and the hybrid hasn't tested any other charge. The valence-band top is the perfect cell's highest level, moved by r²SCAN's step from its k-point to the true top, and the gap of 4.4 eV is HSE06's by our DFT code. These values leave out spin–orbit coupling, which narrows the ground state's gap by 0.46 eV.", "As the Fermi level rises through the gap, the defect's charge goes from +1 to −1. (+1/−1) lies 2.87 eV above the valence-band top and 1.56 eV below the conduction-band bottom. It takes more than one electron at once (negative U), and there the charge 0 lies 0.65 eV higher.", "Counting from the valence-band top, the study from r²SCAN's energies, in the same gap, has (+1/−1) at 2.74 eV.", "At a charge of +1, it has 2 O at 1.10 to 1.34 Å. At a charge of −1, it has 1 B at 1.28 Å.", "The remaining notes are on the crystal's structure and ground state.", "Without spin–orbit coupling, a wide gap in r²SCAN of an oxide of Bi is typically within about 10% of the measured edge of absorption."]}, "run_times": {"this_property": ["Our DFT code, r²SCAN single point, 2 runs (20 atoms): 7 s (36 k-points) and 19 s (150 k-points) on 4 vCPUs.", "Our DFT code, HSE06 single point with band energies (20 atoms, 24 k-points, bands at 3 k-points): 1.8 min on 16 vCPUs (Intel Xeon).", "Our DFT code, r²SCAN single point with band energies (20 atoms, 72 k-points, bands at 4 k-points): 21 s on 4 vCPUs (AMD EPYC).", "Our DFT code, r²SCAN DFPT Γ-point phonons, permittivity and Born charges with their ground state (20 atoms, 36 k-points, further k-points of its own for the field's response): 41 s on 16 vCPUs (AMD EPYC).", "pydefect, finite-size charge corrections, 15 runs: 1 to 4 s each on 4 vCPUs (AMD EPYC), summing to 33 s.", "Its runs, timed or not, include those on the perfect crystal, and the semilocal search for the defect's structures."]}}